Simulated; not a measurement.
{"material": "amorphous Sb₃₀Ge₇Se₅₆S₇", "family": "selector and phase-change alloys", "design": {"base": "Se", "second": "Sb", "second_percent": 30, "third": "Ge", "third_percent": 7, "fourth": "S", "fourth_percent": 7}, "nominal_atomic_percent": {"Ge": 7.0, "S": 7.0, "Sb": 30.0, "Se": 56.0}, "method": "One cell of this glass, which learned potentials quenched from the melt and DFT then relaxed. One cell's values scatter about the glass's. The melts were cooled under a load, which was chosen to bring six trial glasses near their measured densities. So fast a quench leaves more disorder than a real glass has, and the composition may really crystallise or unmix. VASP then calculated the cells in r²SCAN+rVV10 at one k-point, without spin. A learned potential proposes how the ions follow a strain or a field, and directions in which it slides are pinned. That can leave one cell's modulus a fifth too high. The moduli are Voigt's averages, an upper bound. Neighbours are counted within 0.4 Å of the sum of their covalent radii but not across four-membered rings, and their means are over the atoms. The mean bond length averages each kind of bond's median. The formation energy is from the elements' crystals and molecules, with no correction. The electrons' responses are plain r²SCAN's. The spectrum is of independent electrons on a finer mesh, with the empty bands raised by HSE06's shift. Tauc's line is fitted where α is 100,000 to 400,000 per cm. The index is at 1550 nm, from that spectrum alone. The index leaves out the defects' absorption, below the Tauc gap or under 0.25 eV in r²SCAN. A nearly gapless cell's index can be a fifth from the others'.", "check_against_measurements": {"summary": "Against measurements on chalcogenide films and glasses, this method's mean error, and its root-mean-square error in a change, were: density 3% low and 4% (32 cases, and 1 with no value); Young's modulus 14% low and 20% (32 cases); index 7% high and 11% (18 cases); dielectric constant κ 4% high and 24% (8 cases, and 2 with no value); Tauc gap 22% low and 29% (27 cases). Over amorphous materials of all sorts, they were 1% high and 2% for 50 bond lengths, and 1% high and 13% for 53 coordination numbers. Between like materials the Tauc gap did no better than predicting no change. There were too few cases to judge dielectric constant κ. No formation energy or thermal conductivity was compared.", "properties": {"density": {"bar": "met", "least_change_taken_as_resolved": "10%"}, "Young's modulus": {"bar": "missed, with an error in a change of 20%, against a bar of 13% and 44% for predicting no change", "least_change_taken_as_resolved": "22%"}, "refractive index": {"bar": "missed, with an error in a change of 11%, against a bar of 3.5% and 22% for predicting no change", "least_change_taken_as_resolved": "13%"}, "mean bond length": {"bar": "missed, with an error in a change of 2.7% among films, against a bar of 2% and 22% for predicting no change", "least_change_taken_as_resolved": "4%"}, "mean coordination number": {"bar": "missed, with an error in a change of 13% (15% among films), against a bar of 10% and 69% for predicting no change", "least_change_taken_as_resolved": "17%"}}, "failed": {"Tauc gap, between like materials": "an error in a change of 29%, against a bar of 9% and 24% for predicting no change"}}, "atoms_in_the_cell": {"Ge": 7, "S": 7, "Sb": 30, "Se": 56}, "density_g_per_cm3": 4.97, "youngs_modulus_gpa": 21.605, "mean_coordination": 2.6, "mean_bond_length_angstrom": 2.563, "formation_energy_ev_per_atom": -0.196, "static_dielectric_constant": 20.624, "refractive_index": 3.042, "tauc_gap_ev": 1.605, "bulk_modulus_gpa": 17.649, "shear_modulus_gpa": 8.336, "electronic_dielectric_constant": 9.656, "hse06_gap_between_levels_at_gamma_ev": 0.672, "failures": [], "structure_from_the_learned_potential": {"cubic_cell_side_angstrom": 14.286, "positions_angstrom": {"Ge": [[8.492, 4.75, 0.126], [3.046, 4.44, 11.87], [12.221, 9.525, 14.194], [5.623, 3.447, 7.009], [6.19, 0.374, 5.245], [10.833, 14.249, 2.08], [12.244, 5.22, 8.974]], "S": [[4.944, 3.616, 12.707], [10.031, 2.064, 2.447], [7.149, 4.498, 1.933], [6.398, 0.395, 10.772], [11.366, 3.239, 8.475], [2.274, 5.955, 6.765], [2.684, 12.549, 1.287]], "Sb": [[7.966, 13.692, 12.412], [8.46, 5.916, 8.525], [11.325, 2.69, 14.229], [11.065, 10.906, 11.293], [0.458, 0.868, 0.037], [1.848, 4.139, 2.512], [9.163, 12.008, 5.085], [3.786, 10.663, 3.212], [1.937, 10.627, 14.114], [7.099, 0.683, 1.765], [5.488, 6.014, 0.869], [3.804, 1.379, 12.622], [10.233, 3.152, 10.722], [11.382, 3.913, 3.582], [12.869, 0.352, 8.045], [7.942, 6.351, 4.44], [8.087, 9.345, 2.002], [11.717, 11.425, 7.561], [13.091, 11.16, 3.612], [7.097, 9.155, 7.46], [4.918, 11.609, 11.665], [0.991, 12.112, 10.026], [0.207, 3.807, 5.868], [2.866, 0.683, 7.131], [14.163, 6.719, 12.531], [3.76, 7.865, 11.68], [0.631, 7.244, 8.092], [2.475, 10.532, 6.698], [7.766, 0.031, 8.754], [2.163, 7.256, 4.587]], "Se": [[13.626, 2.801, 1.389], [5.293, 13.567, 7.094], [2.045, 5.736, 13.649], [4.263, 9.748, 9.917], [0.706, 13.3, 1.985], [7.567, 11.193, 11.745], [2.977, 13.651, 9.398], [12.337, 2.362, 5.344], [8.824, 12.984, 1.943], [0.431, 9.139, 5.915], [1.285, 8.712, 11.51], [9.068, 7.82, 6.416], [11.437, 9.962, 5.391], [8.602, 11.309, 7.674], [4.227, 9.015, 5.43], [10.446, 8.836, 12.788], [8.524, 0.406, 5.461], [12.569, 2.929, 11.961], [10.742, 5.27, 0.559], [7.408, 6.488, 13.282], [5.346, 13.753, 3.248], [1.93, 9.146, 2.276], [3.886, 2.751, 8.432], [4.496, 10.158, 13.823], [2.342, 12.223, 4.756], [7.27, 3.825, 10.007], [0.56, 1.992, 8.09], [5.882, 13.791, 14.096], [3.952, 5.449, 3.504], [7.245, 10.455, 4.283], [9.994, 0.415, 10.145], [9.693, 7.511, 2.831], [11.272, 10.674, 1.778], [12.214, 13.656, 3.919], [3.55, 5.826, 10.01], [14.09, 12.526, 6.936], [9.453, 4.414, 5.276], [13.26, 13.709, 10.464], [7.563, 8.007, 9.779], [6.027, 5.733, 6.994], [7.763, 2.66, 8.018], [1.75, 2.559, 11.386], [12.14, 9.552, 9.286], [14.257, 5.661, 3.671], [2.051, 12.748, 12.35], [10.664, 6.101, 10.475], [2.878, 1.658, 0.763], [0.166, 5.138, 9.814], [1.742, 2.312, 4.372], [8.633, 2.609, 13.359], [13.623, 7.828, 0.673], [5.476, 2.61, 4.835], [5.834, 8.114, 2.412], [12.619, 6.492, 7.004], [11.675, 14.233, 14.177], [13.174, 11.221, 12.812]]}}, "structure_relaxed_by_dft": {"cubic_cell_side_angstrom": 14.331, "positions_angstrom": {"Ge": [[8.55, 4.805, 0.197], [2.987, 4.506, 11.916], [12.165, 9.643, 14.09], [5.73, 3.425, 7.135], [6.231, 0.369, 5.267], [10.821, 0.007, 2.155], [12.316, 5.181, 9.022]], "S": [[4.887, 3.676, 12.781], [10.094, 2.164, 2.438], [7.121, 4.534, 1.938], [6.452, 0.362, 10.805], [11.409, 3.172, 8.607], [2.284, 6.021, 6.725], [2.614, 12.46, 1.37]], "Sb": [[8.003, 13.813, 12.519], [8.568, 5.963, 8.549], [11.418, 2.743, 0.039], [11.051, 10.865, 11.077], [0.453, 0.88, 0.056], [1.884, 4.149, 2.489], [9.157, 12.031, 5.058], [3.814, 10.628, 3.205], [1.888, 10.71, 14.003], [7.057, 0.733, 1.84], [5.507, 6.074, 0.823], [3.824, 1.414, 12.638], [10.359, 3.174, 10.882], [11.326, 4.014, 3.737], [12.893, 0.311, 8.051], [7.819, 6.411, 4.476], [8.047, 9.41, 2.009], [11.787, 11.407, 7.432], [13.024, 11.186, 3.44], [7.105, 9.218, 7.561], [5.004, 11.669, 11.723], [0.949, 12.168, 9.983], [0.186, 3.646, 5.909], [3.054, 0.626, 7.17], [14.19, 6.873, 12.539], [3.821, 7.914, 11.714], [0.594, 7.247, 8.069], [2.388, 10.451, 6.689], [7.935, 14.313, 8.872], [2.185, 7.268, 4.545]], "Se": [[13.625, 2.706, 1.586], [5.398, 13.568, 7.125], [1.96, 5.801, 13.689], [4.373, 9.784, 9.962], [0.634, 13.3, 1.966], [7.588, 11.267, 11.98], [3.021, 13.627, 9.413], [12.28, 2.351, 5.419], [8.797, 13.08, 2.003], [0.43, 9.002, 5.684], [1.349, 8.815, 11.51], [9.003, 7.86, 6.414], [11.478, 9.95, 5.275], [8.706, 11.3, 7.67], [4.201, 8.937, 5.441], [10.421, 8.879, 12.686], [8.567, 0.401, 5.433], [12.716, 2.998, 12.162], [10.811, 5.32, 0.624], [7.442, 6.534, 13.369], [5.289, 13.838, 3.277], [2.004, 8.919, 2.402], [4.008, 2.683, 8.549], [4.462, 10.205, 13.853], [2.427, 12.186, 4.808], [7.495, 3.761, 10.077], [0.564, 1.954, 8.007], [5.869, 13.97, 14.154], [3.937, 5.498, 3.669], [7.189, 10.514, 4.309], [10.095, 0.363, 10.291], [9.592, 7.538, 2.837], [11.174, 10.789, 1.626], [12.201, 13.656, 3.972], [3.552, 5.881, 10.054], [14.18, 12.503, 6.959], [9.295, 4.412, 5.277], [13.443, 13.93, 10.492], [7.762, 8.086, 9.84], [6.078, 5.737, 7.154], [7.908, 2.622, 8.048], [1.758, 2.584, 11.395], [12.322, 9.56, 9.163], [0.14, 5.844, 3.566], [1.98, 12.779, 12.374], [10.787, 6.044, 10.596], [2.874, 1.587, 0.744], [0.222, 5.176, 9.793], [1.638, 2.236, 4.247], [8.737, 2.672, 13.476], [13.625, 8.021, 0.589], [5.475, 2.614, 4.944], [5.791, 8.157, 2.373], [12.623, 6.435, 7.023], [11.659, 0.012, 14.292], [13.058, 11.346, 12.676]]}}, "run_times": ["melt and quench on a learned NEP in LAMMPS, and an anneal on PET-MAD-S 1.6, 6 runs (100 atoms): 1,065 to 1,137 s each on 4 vCPUs (AMD EPYC).", "r²SCAN+rVV10 relaxation in VASP, 6 runs (100 atoms): 424 to 2,841 s each on 16 vCPUs (AMD EPYC, Intel Xeon).", "r²SCAN response to a field in VASP, 4 runs (100 atoms): 1,812 to 4,562 s each on 16 vCPUs (AMD EPYC).", "r²SCAN+rVV10 force constants in VASP, 4 runs (100 atoms): 519 to 805 s each on 16 vCPUs (AMD EPYC, Intel Xeon).", "r²SCAN+rVV10 elastic constants in VASP, 6 runs (100 atoms): 1,020 to 2,201 s each on 16 vCPUs (AMD EPYC).", "HSE06 levels in VASP, 4 runs (100 atoms): 190 to 253 s each on 16 vCPUs (AMD EPYC).", "r²SCAN optical spectrum in VASP, 4 runs (100 atoms): 401 to 737 s each on 16 vCPUs (AMD EPYC, Intel Xeon)."]}